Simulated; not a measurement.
{"title": "Dissociative adsorption, on bare Co(0001): WCl₅ dissociates at its bond to Cl", "sort": "dissociative adsorption", "process": "Steps of this sort occur in chemical vapour and atomic layer deposition. These molecules and this surface are one of many combinations that were calculated for comparison, and need not be a working process.", "equation": "WCl₅ → WCl₄* + Cl*", "notation": "A star marks what is bound to the surface.", "surface": "bare Co(0001)", "molecules": ["WCl₅, tungsten pentachloride"], "series": [{"series": "on several surfaces: WCl₅ dissociates at its bond to Cl", "what_changes": "the surface", "here": "bare Co(0001)"}, {"series": "on bare Co(0001): MCl₅ dissociates at its bond to Cl", "what_changes": "the central atom M", "here": "W"}, {"series": "on bare Co(0001): WCl₅ loses one Cl after another, the first as it arrives from the gas", "what_changes": "the number of ligands already lost", "here": 0}], "method": {"slab": "The slab was cut from the bulk crystal, with 4 atomic layers. The lowest 2 are held at the bulk's places. The cell has r²SCAN+rVV10's own lattice constants. For this record DFT relaxed all but the 32 held atoms of the slab's 64 (Co₆₄), in a periodic cell of 9.85 by 9.85 Å at 120° (0.84 nm²) that is 25 Å high.", "dft": "Plane-wave PAW DFT in our DFT code, with a cutoff of 510 eV (around which the plane waves fade out), a 3×3 mesh of k-points shifted from Γ by 0.5 and 0.5 of a step, Gaussian smearing of 0.2 eV and a dipole correction. Each gas is one molecule in a box, at the same cutoff. Structures were converged on r²SCAN+rVV10's own forces, to 0.03 eV/Å unless a doubt says otherwise, by our optimiser, in which a learned potential only chooses the next point. Each energy is then a single point with a search for lower electronic states, magnetic ones included. That search keeps the metal's magnetic order.", "search": "Paths were searched with the potential PET-OMat (PET-OMat-S 1.0, learned from PBE with spin), with D3(BJ) added. From 6 choices of reacting atoms it relaxed 215 poses with the bonds half made, tried to climb from 32 of them to saddles, and drove the bonds from 20 other starts, and found 45 paths, repeats included. The choices were of these sorts: over one Co atom; with the molecule's W brought to a Co atom bonded to nine Co, and its Cl to a Co atom bonded to nine Co; with only the ligand brought to a Co atom bonded to nine Co. A second learned potential made 184 further searches for saddles and relaxed 200 poses of the adsorbed gas. 11 of the lowest paths were then tried in DFT. The record gives one that runs downhill from the gas if there is one, and otherwise the lowest, preferring those without side reactions. Each saddle has a negative curvature in DFT, and was followed down on both sides. A lower path, or another reaction altogether, may exist. Any barrier between the gas and the path's start wasn't searched for in DFT.", "zero_point_terms": "They are harmonic, from the vibrations of 7 atoms at and around the reacting bonds, with all the others held. Each is for r²SCAN+rVV10's own states, and needn't suit a method whose value is between others.", "warnings": "The optimiser's points go through the program's interface for dynamics, which can warn of a trajectory's energy whenever the search jumps to an unrelated structure. A real change of electronic state at a given structure shows against its single point, and is then listed as a doubt."}, "known_errors": ["This sort of step missed our check against measurements. Against 10 barriers from the gas to the dissociation of H₂, CH₄ and NH₃ on elemental metals, derived from experiments, r²SCAN+rVV10 was off by 0.34 eV on average (55% of their mean size), and too low in 9. Of 24 differences over 0.3 eV between those cases, r²SCAN+rVV10 had the right sign in 24, and was off by 0.26 eV (35%) on average. Most of the references are for a rigid face, where ours relaxes. That of H₂ on Ru is on the way in from the gas, where ours is a later saddle. No precursor was checked.", "In 97 random steps of this kind, searched with one potential, a second search with twice the tries found a path more than 0.1 eV lower, or one with no barrier, in 16, where barriers averaged 0.9 eV. Three slower ones hadn't ended, and neither search can find a mechanism that wasn't among its routes.", "On our structures, mostly of non-metals, VASP's single points repeated 133 of r²SCAN+rVV10's barriers to 0.008 eV on average (1% of their mean size), and 159 reaction energies to 0.012 eV (1%). A finer k-mesh moved such values by under 0.01 eV on average (under 1%), and by 0.17 eV at most.", "Energies are electronic ones, extrapolated to no smearing, with no zero-point, thermal or entropy terms and no spin–orbit coupling. They hold for this slab and coverage, and the slab's size wasn't varied for this case."], "doubts": ["Some of these results are doubtful; see the notes after them."], "reacting_bonds": {"site_and_mechanism": "with only the ligand brought to a Co atom bonded to nine Co", "bonds_to_break": ["W65–Cl67"], "pairs_that_the_search_drew_together": ["Cl67–Co52"]}, "outcome": "One saddle was found on the path.", "values": [{"quantity": "barrier", "definition": "The energy of the saddle less that of the adsorbed complex. The path itself starts 0.14 eV above the latter, and no barrier between those two was calculated.", "eV": {"r²SCAN+rVV10": 0.17, "rev-vdW-DF2": 0.16, "RPBE": 0.12}, "agreement": "The slab's 2 methods with dispersion span 0.01 eV, or 6% of r²SCAN+rVV10's value.", "zero_point_term_to_add_eV": {"r²SCAN+rVV10": -0.01}}, {"quantity": "saddle's energy from the gas", "definition": "The energy of the saddle less that of the reactants apart. It's negative where the saddle lies below the gas's level.", "eV": {"r²SCAN+rVV10": -4.03, "rev-vdW-DF2": -3.65, "RPBE": -1.47}, "agreement": "The slab's 2 methods with dispersion agree on the sign, and span 0.38 eV, or 9% of r²SCAN+rVV10's value. RPBE, without dispersion, has the same sign as r²SCAN+rVV10.", "zero_point_term_to_add_eV": {"r²SCAN+rVV10": 0.01}}, {"quantity": "reverse barrier", "definition": "The energy of the saddle less that of the path's end.", "eV": {"r²SCAN+rVV10": 0.23, "rev-vdW-DF2": 0.24, "RPBE": 0.17}, "agreement": "The slab's 2 methods with dispersion span 0.01 eV, or 4% of r²SCAN+rVV10's value.", "zero_point_term_to_add_eV": {"r²SCAN+rVV10": 0.0}}, {"quantity": "adsorption energy", "definition": "The energy of the adsorbed complex less that of the reactants apart. It's negative where the gas binds, before it reacts. Only places near the reacting sites were searched.", "eV": {"r²SCAN+rVV10": -4.2, "rev-vdW-DF2": -3.8, "RPBE": -1.58}, "agreement": "The slab's 2 methods with dispersion agree on the sign, and span 0.40 eV, or 10% of r²SCAN+rVV10's value. RPBE, without dispersion, has the same sign as r²SCAN+rVV10.", "zero_point_term_to_add_eV": {"r²SCAN+rVV10": 0.01}}, {"quantity": "reaction energy", "definition": "The energy of the path's end less that of the reactants apart. It's negative where the step releases energy. The product is the minimum in which this path ends, and may not be the lowest.", "eV": {"r²SCAN+rVV10": -4.26, "rev-vdW-DF2": -3.89, "RPBE": -1.63}, "agreement": "The slab's 2 methods with dispersion agree on the sign, and span 0.37 eV, or 9% of r²SCAN+rVV10's value. RPBE, without dispersion, has the same sign as r²SCAN+rVV10.", "zero_point_term_to_add_eV": {"r²SCAN+rVV10": 0.01}}, {"quantity": "reaction energy to the lowest product found", "definition": "The same equation's energy, to the lowest product of a separate search over sites and conformers, which a learned potential proposed and DFT relaxed. No path to that product was calculated. This case's series take this value. Its route or site, before it relaxed: with the molecule's W brought to a Co atom bonded to nine Co, and its Cl to a Co atom bonded to nine Co. In it W65 is bonded to Co56, Cl70, Cl68, Cl66, Cl69, Co55, Co60 and Co51; Cl67 is bonded to Co64, Co49 and Co52.", "eV": {"r²SCAN+rVV10": -4.67, "rev-vdW-DF2": -4.27, "RPBE": -2.02}, "agreement": "The slab's 2 methods with dispersion agree on the sign, and span 0.40 eV, or 9% of r²SCAN+rVV10's value. RPBE, without dispersion, has the same sign as r²SCAN+rVV10."}], "rate_constants": {"about": "log₁₀ of rates in s⁻¹ over one saddle at one site, by harmonic transition-state theory. Each takes its method's energies, and r²SCAN+rVV10's quantum vibrations of the atoms that the zero-point terms cover, with those under 50 cm⁻¹ raised to that. The spread is that of the methods with dispersion. It isn't the whole error, since tunnelling, other paths, anharmonic motion and the other atoms' entropy are left out. None is given where a barrier is too low for the theory, or from a molecule that the method binds by under 3kT. They haven't been checked against measurements, and aren't rates of growth or etching.", "tables": [{"of": "From the adsorbed complex over the saddle. The molecule can desorb instead, so this doesn't rank gases by how readily they react.", "rates": [{"celsius": 100, "log10_per_second": {"r²SCAN+rVV10": 10.1, "rev-vdW-DF2": 10.3, "RPBE": 10.8}, "spread_in_decades": 0.2}, {"celsius": 200, "log10_per_second": {"r²SCAN+rVV10": 10.6, "rev-vdW-DF2": 10.8, "RPBE": 11.2}, "spread_in_decades": 0.2}, {"celsius": 300, "log10_per_second": {"r²SCAN+rVV10": 10.9, "rev-vdW-DF2": 11.1, "RPBE": 11.4}, "spread_in_decades": 0.2}, {"celsius": 400, "log10_per_second": {"r²SCAN+rVV10": 11.1, "rev-vdW-DF2": 11.3, "RPBE": 11.5}, "spread_in_decades": 0.2}]}, {"of": "Backwards from the path's end over the saddle.", "rates": [{"celsius": 100, "log10_per_second": {"r²SCAN+rVV10": 8.9, "rev-vdW-DF2": 8.9, "RPBE": 9.8}, "spread_in_decades": 0.0}, {"celsius": 200, "log10_per_second": {"r²SCAN+rVV10": 9.6, "rev-vdW-DF2": 9.5, "RPBE": 10.3}, "spread_in_decades": 0.1}, {"celsius": 300, "log10_per_second": {"r²SCAN+rVV10": 10.0, "rev-vdW-DF2": 10.0, "RPBE": 10.6}, "spread_in_decades": 0.0}, {"celsius": 400, "log10_per_second": {"r²SCAN+rVV10": 10.3, "rev-vdW-DF2": 10.3, "RPBE": 10.8}, "spread_in_decades": 0.0}]}]}, "notes": ["In the potential, 3 of the 45 paths that were found reached the product with no saddle.", "rev-vdW-DF2's values are less sure, since the program warned of the path's end (changed order).", "RPBE's values are less sure, since the program warned of the path's end (changed order)."], "states": {"about": "All of these are r²SCAN+rVV10's, unless a key names another method. An atom's number is its place in the cell, and a bonded neighbour is any atom within about 1.3 times the sum of the covalent radii, which at a saddle can be a mere contact. Energies count from the surface before the step, with any arriving gas far away. An imaginary wavenumber is from DFT's curvature along a direction that the optimiser's model gave, so its size is a lower limit. Atoms' moments are Hirshfeld's. Where a molecule has no bound empty level, its LUMO is a state of its box. A d band's centre is taken from 10 eV below the Fermi level to 5 eV above. The dipole is the whole cell's, and is positive where its positive end is on top.", "in_order": [{"state": "the surface before the step", "is": "a minimum", "bonded_neighbours_Å": {"Co52": "9 Co at 2.39 to 2.46"}, "bader_charges_e": {"Co52": -0.02}, "moments_muB": {"cell": 114.57, "Co52": 1.8}, "work_function_eV": 5.11, "d_band_centres_from_the_fermi_level_eV": {"Co52": -1.72}, "cell's_moment_by_method_muB": {"r²SCAN+rVV10": 114.6, "rev-vdW-DF2": 106.6, "RPBE": 107.5}, "dipole_e_Å": 0.02}, {"state": "the arriving gas", "is": "a molecule of WCl₅", "lengths_Å": {"W65–Cl67": 2.24}, "bonded_neighbours_Å": {"W65": "Cl70 2.23, Cl69 2.23, Cl67 2.24, Cl68 2.31, Cl66 2.31", "Cl67": "W65 2.24"}, "bader_charges_e": {"W65": 2.25, "Cl67": -0.43}, "moments_muB": {"molecule": 1.0, "W65": 0.74}, "homo_lumo_gap_eV": {"r²SCAN+rVV10": 0.53}}, {"state": "the adsorbed complex", "is": "a minimum off the path, the lowest that was found with the gas whole, which may lie at another site", "energy_eV": -4.2, "lengths_Å": {"W65–Cl67": 2.49, "W65–Co56": 2.45, "W65–Co52": 2.58}, "bonded_neighbours_Å": {"Co52": "Cl67 2.38, 9 Co at 2.40 to 2.49, W65 2.58", "Co56": "9 Co at 2.32 to 2.49, W65 2.45", "W65": "Cl69 2.33, Cl66 2.39, Cl67 2.49, Cl70 2.49, Cl68 2.51, Co56 2.45, Co52 2.58, Co51 2.83, Co53 3.04", "Cl67": "Co52 2.38, Co49 2.56, W65 2.49"}, "bader_charges_e": {"Co52": 0.01, "Co56": -0.09, "W65": 1.6, "Cl67": -0.55, "sum over the atoms from the gas": -1.13}, "moments_muB": {"cell": 113.15, "Co52": 1.57, "Co56": 1.52, "W65": -1.43, "Cl67": 0.0}, "work_function_eV": 5.46, "dipole_e_Å": -0.14, "other_bonds_since_the_reactants": "Co49–Cl67, Co51–W65, Co51–Cl66, Co52–W65, Co53–W65, Co53–Cl68, Co55–Cl70, Co56–W65 and 2 more formed"}, {"state": "the path's start", "is": "a minimum", "energy_eV": -4.06, "lengths_Å": {"W65–Cl67": 2.55, "Cl67–Co52": 2.42}, "other_bonds_since_the_reactants": "Co51–Cl67, Co53–Cl68, Co55–W65, Co55–Cl66, Co56–W65, Co57–Cl68, Co60–W65 and Co60–Cl70 formed"}, {"state": "the saddle", "is": "a saddle", "energy_eV": -4.03, "lengths_Å": {"W65–Cl67": 2.84, "Cl67–Co52": 2.37}, "imaginary_wavenumber_per_cm": 73, "bonded_neighbours_Å": {"Co52": "Cl67 2.37, 9 Co at 2.42 to 2.50", "W65": "Cl69 2.32, Cl70 2.36, Cl66 2.41, Cl68 2.56, Cl67 2.84, Co56 2.33, Co55 2.71, Co60 2.79", "Cl67": "Co51 2.35, Co52 2.37, Co63 2.61, W65 2.84"}, "bader_charges_e": {"Co52": 0.14, "W65": 1.57, "Cl67": -0.57, "sum over the atoms from the gas": -1.14}, "moments_muB": {"cell": 115.62, "Co52": 1.81, "W65": 0.47, "Cl67": 0.09}, "work_function_eV": 5.51, "dipole_e_Å": -0.17, "other_bonds_since_the_reactants": "Co51–Cl67, Co53–Cl68, Co55–W65, Co55–Cl66, Co56–W65, Co57–Cl68, Co60–W65, Co60–Cl70 and 1 more formed"}, {"state": "the path's end", "is": "a minimum", "energy_eV": -4.26, "lengths_Å": {"W65–Cl67": 3.9, "Cl67–Co52": 2.4}, "bonded_neighbours_Å": {"Co52": "Cl67 2.40, 9 Co at 2.42 to 2.54", "W65": "Co56 2.27, Co60 2.67, Co57 2.86, Co55 2.99, Cl69 2.28, Cl66 2.40, Cl70 2.43, Cl68 2.53", "Cl67": "Co63 2.25, Co51 2.38, Co52 2.40"}, "bader_charges_e": {"Co52": 0.16, "W65": 1.46, "Cl67": -0.55, "sum over the atoms from the gas": -1.3}, "moments_muB": {"cell": 115.8, "Co52": 1.86, "W65": 0.56, "Cl67": 0.1}, "work_function_eV": 5.24, "dipole_e_Å": -0.04, "other_bonds_since_the_reactants": "Co51–Cl67, Co53–Cl68, Co55–W65, Co55–Cl66, Co56–W65, Co57–W65, Co57–Cl68, Co60–W65 and 3 more formed"}]}, "structures": {"about": "Positions in Å of the reacting groups and the atoms that hold them, with the vacuum along +z. The slab is periodic in its plane, so two bonded atoms may be printed a cell apart. The minima and saddles are r²SCAN+rVV10's.", "the path's start": "Co51 -1.25 4.99 12.07; Co52 -2.45 7.11 12.06; Co53 -1.23 9.23 12.06; Co55 1.23 4.97 12.11; Co56 0.00 7.11 11.84; Co57 1.21 9.25 12.07; Co60 2.47 7.12 12.10; Co61 3.69 9.27 11.98; Co63 -3.72 4.97 11.96; W65 0.68 6.73 14.08; Cl66 1.28 4.42 14.36; Cl67 -1.78 6.05 14.13; Cl68 0.03 9.20 14.12; Cl69 0.35 6.92 16.38; Cl70 2.99 7.37 14.36", "the saddle": "Co51 -1.23 4.97 12.03; Co52 -2.46 7.14 12.03; Co53 -1.23 9.23 12.07; Co55 1.22 4.96 12.10; Co56 -0.01 7.11 11.84; Co57 1.21 9.26 12.08; Co60 2.47 7.11 12.14; Co61 3.68 9.26 11.96; Co63 -3.70 4.98 12.03; W65 0.50 6.67 14.07; Cl66 1.05 4.34 14.34; Cl67 -2.21 5.82 13.99; Cl68 0.00 9.18 14.14; Cl69 -0.14 6.79 16.30; Cl70 2.75 7.24 14.46", "the path's end": "Co51 -1.23 4.97 12.07; Co52 -2.47 7.13 12.08; Co53 -1.24 9.21 12.08; Co55 1.23 5.01 12.17; Co56 -0.02 7.11 11.93; Co57 1.24 9.27 12.01; Co60 2.49 7.15 11.98; Co61 3.70 9.26 12.03; Co63 -3.76 4.94 11.98; W65 0.80 7.30 14.04; Cl66 1.43 5.03 14.52; Cl67 -2.68 5.55 13.87; Cl68 0.27 9.77 14.10; Cl69 -0.63 7.22 15.82; Cl70 3.16 7.85 14.18"}, "notes_on_the_results": {"doubts": ["The program warned of the electronic state or energy of the lowest product (changed order).", "The program warned of the electronic state or energy of the path's end (lower energy magnetic state).", "The program warned of the electronic state or energy of the adsorbed complex (changed order)."]}, "run_times": ["search for the step's paths with the learned potential PET-OMat and D3(BJ) (70 atoms): 1,266 s on 16 vCPUs (AMD EPYC).", "first guesses at the step's saddles with the learned potential PET-OMat and D3(BJ) (70 atoms): 117 s on 16 vCPUs (Intel Xeon).", "searches for saddles and their ends with a learned potential, and not DFT, 3 runs (70 atoms): 11 to 115 s each on one shared H100.", "turning groups about their bonds, with no energies: 2 s on 4 vCPUs (AMD EPYC).", "relaxations with a learned potential, and not DFT, 2 runs (70 atoms): 28 to 54 s each on one shared H100.", "checks of the proposed structures with the learned potential PET-OMat and D3(BJ), 2 runs (70 atoms): 15 to 51 s each on 8 vCPUs (AMD EPYC, Intel Xeon).", "r²SCAN+rVV10 relaxation in our DFT code, with the learned potential PET-OMat choosing the steps, 8 runs (64 to 70 atoms): 420 to 3,144 s each on 16 vCPUs (AMD EPYC, Intel Xeon).", "r²SCAN+rVV10 single point in our DFT code, with a search for lower electronic states, 11 runs (64 to 70 atoms): 327 to 1,422 s each on 16 vCPUs (AMD EPYC, AMD EPYC 9755, Intel Xeon, Intel Xeon 6975P-C).", "r²SCAN+rVV10 relaxation of a molecule in our DFT code, with the learned potential PET-MAD choosing the steps (6 atoms): 114 s on 8 vCPUs (AMD EPYC).", "r²SCAN+rVV10 single point of a molecule in our DFT code, with a search for lower electronic states (6 atoms): 55 s on 8 vCPUs (AMD EPYC).", "r²SCAN+rVV10 search for saddles and their ends in our DFT code, with the learned potential PET-OMat choosing the steps (70 atoms): 30,632 s on 16 vCPUs (Intel Xeon).", "search for the lowest product with the learned potential PET-OMat and D3(BJ) (70 atoms): 159 s on 16 vCPUs (Intel Xeon).", "rev-vdW-DF2 single point in our DFT code, with a search for lower electronic states, 2 runs (64 to 70 atoms): 199 to 228 s each on 16 vCPUs (AMD EPYC, Intel Xeon).", "RPBE single point in our DFT code, with a search for lower electronic states, 2 runs (64 to 70 atoms): 207 to 284 s each on 16 vCPUs (AMD EPYC, AMD EPYC 9755).", "rev-vdW-DF2 single point of a molecule in our DFT code, with a search for lower electronic states (6 atoms): 60 s on 8 vCPUs (AMD EPYC).", "RPBE single point of a molecule in our DFT code, with a search for lower electronic states (6 atoms): 35 s on 8 vCPUs (AMD EPYC).", "rev-vdW-DF2 single points on 3 structures in our DFT code, with a search for lower electronic states (70 atoms): 1,155 s on 16 vCPUs (Intel Xeon).", "RPBE single points on 3 structures in our DFT code, with a search for lower electronic states (70 atoms): 1,207 s on 16 vCPUs (Intel Xeon).", "r²SCAN+rVV10 force constants by finite differences in our DFT code, 4 runs (64 to 70 atoms): 663 to 3,829 s each on 16 vCPUs (AMD EPYC, Intel Xeon).", "r²SCAN+rVV10 force constants by finite differences in our DFT code (6 atoms): 316 s on 8 vCPUs (AMD EPYC)."]}